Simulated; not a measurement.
{"defect": "interstitial H", "place": "6.8 Å into the 4H-SiC from interface 1, 4H-SiC(11-20) under SiO₂", "stack": "SiO₂ on 4H-SiC(11-20)", "series": ["interstitial H in a stack of SiO₂ on 4H-SiC(11-20), by its depth at interface 1, 4H-SiC(11-20) under SiO₂"], "model": "The clean cell has 247 atoms and is 10.7 × 10.1 Å in the plane. It repeats 15 Å of 4H-SiC and 11 Å of amorphous SiO₂, with no vacuum. In the plane the 4H-SiC has r²SCAN's lattice constant (a = 3.078 Å). The film is one small, fully bonded network of about 2.2 g/cm³, which stands in for the glass. Interface 1 has seven Si–O, four C–Si and three C–O bonds to the film. Interface 2 has seven Si–O, five C–Si and two C–O bonds to the film. The cell is one of 48 networks that were annealed by switching bonds under a model of springs, with four H atoms on chosen sorts of site. The learned potential PET-MAD relaxed the lowest, and r²SCAN chose among eight for a low energy, a clean gap, a small field in the channel and a usual density. The cell was aged until 47 anneals and pushes with PET-MAD proposed nothing that r²SCAN put 0.01 eV lower. r²SCAN then relaxed its atoms and its period. A real interface has many local structures, and this is only one.", "method": "Plane-wave PAW DFT in our DFT code, with waves that fade out about a cutoff of 510 eV and end at 561, the one k-point (¼, ¼, ¼) and 0.01 eV of Gaussian smearing. The meta-GGA r²SCAN and the screened hybrid HSE06 each relaxed all the atoms, at a fixed lattice. The learned potential PET-MAD, which knows no charge, relaxed 60 starts near this site and proposed 28 forms. Rough neutral single points, and then the relaxed states' orbitals, suggested which charges could be stable with the Fermi level between about -0.2 and 3.4 eV on HSE06's scale below. No charge past ±4 was tried, nor past ±2 in a cell that differs from the clean one only by an O atom or an added H. r²SCAN relaxed the likeliest forms, and some that were built by rule, with the charge +1, 0 or −1. In each charge that it held, it also relaxed any new form among the lowest two that another learned potential found from those forms and 32 or more distortions. That search had two rounds, whose starts and forms are counted together, repeats included. The second had more and other distortions, and handed up to twice as many forms to r²SCAN. HSE06 relaxed the lowest of them and further starts, with the charge +1, 0 or −1. Each charge's lowest state was then solved again, in every functional, with a free spin and a search for lower electronic states. A charge counts only if it stays at the defect. Its periodic images are removed by this study's own solution of Komsa and Pasquarello's model, with a Gaussian charge and a fitted dipole between layers of calculated permittivity, lined up at the far atoms. As a check, HSE06 relaxed each state again in a cell of twice the area, without that search. A layer's band edges are calculated apart, in the same functional on a k-mesh, and lined up by the potential at its inner atoms. They are the bulk material's, and lack a thin layer's confinement, though a monolayer's are those of the lone sheet. A crystal's have r²SCAN's shift from spin–orbit coupling, which nothing else has, and a glass's lie in the tails of its bands. No energy has vibrations or temperature.", "known_errors": "Against 10 measured levels of dangling bonds at Si and SiC under SiO₂, HSE06 was 0.58 eV off on average (28% of the gap). That failed our check, as it did no better between like cases than predicting no change. On Si its +1/0 levels were on average 0.31 eV too low (28%), and its 0/−1 levels 0.13 eV too high (12%). On SiC those of a C adatom over a second-layer C, which may not be the measured centre, were 2.01 eV too high (62%). On the hollow site, which was tried afterwards, its +1/0 level was 0.43 eV too low (13%), and its 0/−1 level 0.92 eV too high (28%). Against 46 measured levels of main-group defects in bulk crystals, placed in the middle of such stacks' channels, HSE06 gave a value for 43, and was 0.13 eV off on average (7% of the gap). That missed our marks, but beat predicting no change between like cases. Against 24 measured levels of transition metals placed likewise, HSE06 was 0.18 eV off on average (13% of the gap). That passed our check. Against 9 measured levels in insulators, which are less surely assigned, HSE06 gave a value for 7, and was 0.54 eV off on average (8% of the insulator's calculated gap), mostly too low. That missed our marks, but beat predicting no change between like cases. Against 36 measured valence offsets at insulators, HSE06 was 0.73 eV off on average (36% of their size), mostly too low. That missed our marks, but beat predicting no change between like cases. HSE06's isotropic hyperfine couplings were a median of 22% from 9 measured ones. That missed our marks, but beat predicting no change between like cases. A 4×4 k-mesh moved r²SCAN's formation energies of seven defects by up to 0.03 eV (about 1%) in a stack on Si that is 12 Å wide, and a Si vacancy's by 0.18 eV (about 5%) in one of 11 Å. The search for forms had one round unless the method says two, and it can miss a lower one, above all in a glass. After one round, a harder search put some charge over 0.1 eV lower in r²SCAN in 18 of 70 random defects, by 0.55 eV on average (19% of those formation energies) and up to 1.3. After two, a third round did so in 8 of 50 others, by 0.47 eV on average (23% of those formation energies) and up to 1.0. A state with fewer than two unpaired electrons had our DFT code's light search for lower electronic states, and its standard one lowered none of 180 such states. In 139 defects, VASP's r²SCAN levels on the same structures differed by 0.02 eV on average (0.8% of the first layer's HSE06 gap).", "notes": ["In charge −1 it lies 5.3 Å into the 4H-SiC from interface 1, 4H-SiC(11-20) under SiO₂."], "conventions": "Edges, levels and orbitals count from each functional's own valence edge of 4H-SiC, where that layer comes nearest to the defect. A formation energy has the Fermi level there, and exchanges atoms with H₂ molecules. Atoms keep their numbers in the clean stack. The near atoms' places count from the defect's centre, with z across the layers. Each is at its periodic image nearest that, so a bond may cross the cell's edge. An IAO charge is an atom's charge in our DFT code's intrinsic atomic orbitals. A distortion includes any shift of whole layers against each other, which so small a cell can exaggerate.", "band_edges_eV": {"HSE06": {"4H-SiC": {"valence": 0.0, "conduction": 3.13}, "amorphous SiO₂": {"valence": -2.38, "conduction": 5.09}}, "HISS": {"4H-SiC": {"valence": 0.0, "conduction": 3.67}, "amorphous SiO₂": {"valence": -2.7, "conduction": 5.84}}, "TASK": {"4H-SiC": {"valence": 0.0, "conduction": 2.96}, "amorphous SiO₂": {"valence": -2.2, "conduction": 6.3}}, "r²SCAN": {"4H-SiC": {"valence": 0.0, "conduction": 2.6}, "amorphous SiO₂": {"valence": -1.98, "conduction": 4.39}}, "G₀W₀ from HSE06, in the bulk crystal, on HSE06's scale, with no like correction to the defect's levels": {"known_error": "G₀W₀'s edges aren't shown to be better than the hybrids'. It has no vertex terms or vibrations, its gap of Si is 1.41 eV, or 26% over the 1.12 measured at room temperature, and a start from r²SCAN made seven crystals' gaps 6 to 15% narrower.", "4H-SiC": {"valence": -0.68, "conduction": 3.01}}}, "lowest held charges as the Fermi level rises through the gap of 4H-SiC": {"HSE06": ["+1", "−1"], "HISS": ["+1", "−1"], "TASK": ["+1", "−1"], "r²SCAN": ["+1", "−1"]}, "charge_transition_levels": [{"charges": "+1/0", "eV": {"HSE06": 2.4, "HISS": 2.8, "TASK": 2.24, "r²SCAN": 1.95}, "against 4H-SiC": {"in the gap": ["HSE06", "HISS", "TASK", "r²SCAN"]}, "in_HSE06": {"both_charges_can_be_the_lowest": false, "mass_weighted_distortion_angstrom_root_u": 1.8, "note": "The two charges differ in their bonds, so the distortion and any relaxation energy include that rebonding, which may have a barrier.", "from the edges of 4H-SiC, eV": {"over_valence": 2.4, "under_conduction": 0.73}, "from the edges of amorphous SiO₂, eV": {"over_valence": 4.78, "under_conduction": 2.69}, "at the fixed atoms of charge 0": {"vertical_level_eV": -0.19, "relaxation_energy_eV": 2.59}, "eV in a cell of twice the area": 2.4}}, {"charges": "+1/−1", "eV": {"HSE06": 1.82, "HISS": 2.17, "TASK": 1.5, "r²SCAN": 1.4}, "against 4H-SiC": {"in the gap": ["HSE06", "HISS", "TASK", "r²SCAN"]}, "in_HSE06": {"both_charges_can_be_the_lowest": true, "mass_weighted_distortion_angstrom_root_u": 4.3, "note": "The two charges differ in their bonds, so the distortion and any relaxation energy include that rebonding, which may have a barrier.", "from the edges of 4H-SiC, eV": {"over_valence": 1.82, "under_conduction": 1.32}, "from the edges of amorphous SiO₂, eV": {"over_valence": 4.2, "under_conduction": 3.27}, "eV in a cell of twice the area": 1.82}}, {"charges": "0/−1", "eV": {"HSE06": 1.24, "HISS": 1.53, "TASK": 0.75, "r²SCAN": 0.85}, "against 4H-SiC": {"in the gap": ["HSE06", "HISS", "TASK", "r²SCAN"]}, "in_HSE06": {"both_charges_can_be_the_lowest": false, "mass_weighted_distortion_angstrom_root_u": 3.4, "note": "The two charges differ in their bonds, so the distortion and any relaxation energy include that rebonding, which may have a barrier.", "from the edges of 4H-SiC, eV": {"over_valence": 1.24, "under_conduction": 1.9}, "from the edges of amorphous SiO₂, eV": {"over_valence": 3.62, "under_conduction": 3.86}, "at the fixed atoms of charge 0": {"vertical_level_eV": 1.98, "relaxation_energy_eV": 0.74}, "at the fixed atoms of charge −1": {"vertical_level_eV": 0.58, "relaxation_energy_eV": 0.65}, "eV in a cell of twice the area": 1.24}}], "U = E(q+1) + E(q−1) − 2E(q), in eV, by q": {"0": {"HSE06": -1.16, "HISS": -1.28, "TASK": -1.49, "r²SCAN": -1.1}}, "charge_states": [{"charge": "+1", "formation_energy_eV": {"HSE06": 0.59, "HISS": 0.36, "r²SCAN": 1.03}, "in_HSE06": {"net_spin_moment_mu_B": 0, "atoms": [{"atom": "H248", "bonds_angstrom": {"C104": 1.109, "Si85": 1.821}, "bond_angles_degrees": [84.3], "iao_charge": 0.26}], "new_bonds_angstrom": {"Si85–H248": 1.82, "C104–H248": 1.11}, "largest_move_of_a_host_atom_angstrom": {"within 5 Å": 0.15, "beyond": 0.08}, "included_correction_for_periodic_images_eV": 0.08, "near_atoms_angstrom": {"H248": [0.37, 0.96, 0.49], "Si83": [-1.78, -0.8, 0.0], "Si71": [0.9, -0.81, -1.56], "Si103": [0.89, -0.89, 1.55], "C104": [0.84, 1.04, 1.49], "C84": [-1.78, 1.1, 0.03], "C72": [0.9, 1.1, -1.54], "C70": [-0.88, -1.42, -1.53], "C90": [1.78, -1.44, -0.01], "C102": [-0.9, -1.43, 1.55], "Si65": [-0.89, 1.73, -1.53], "Si97": [-1.0, 1.76, 1.62], "Si85": [1.89, 1.77, -0.09], "Si51": [-1.77, -0.8, -3.08], "Si91": [3.56, -0.81, -0.02], "Si115": [-1.8, -0.8, 3.09], "C52": [-1.77, 1.09, -3.05]}}, "change of HSE06's formation energy in a cell of twice the area, eV": 0.01, "higher_forms_without_the_electronic_search": {"HSE06": [{"eV_higher": 0.11, "net_spin_moment_mu_B": 0, "new_bonds_angstrom": {"Si121–H248": 1.74, "C122–H248": 1.11}}], "r²SCAN": [{"eV_higher": 0.04, "net_spin_moment_mu_B": 0, "new_bonds_angstrom": {"C82–H248": 1.11, "Si101–H248": 1.8}}, {"eV_higher": 0.08, "net_spin_moment_mu_B": 0, "new_bonds_angstrom": {"Si89–H248": 1.74, "C90–H248": 1.11}}, {"eV_higher": 0.23, "net_spin_moment_mu_B": 0, "new_bonds_angstrom": {"Si71–H248": 1.79, "C90–H248": 1.11, "Si103–H248": 1.73}}]}}, {"charge": "0", "formation_energy_eV": {"HSE06": 2.99, "HISS": 3.16, "r²SCAN": 2.98}, "in_HSE06": {"net_spin_moment_mu_B": 1, "atoms": [{"atom": "H248", "bonds_angstrom": {}, "iao_charge": 0.02}], "largest_move_of_a_host_atom_angstrom": {"within 5 Å": 0.03, "beyond": 0.01}, "hirshfeld_spins": {"H248": 0.28, "Si103": 0.06, "Si83": 0.06, "Si71": 0.06}, "hyperfine_couplings_MHz": [{"atom": "H248", "isotope": "H-1", "isotropic": 1062.4, "principal_values": [1061.8, 1062.7, 1062.8]}, {"atom": "Si71", "isotope": "Si-29", "isotropic": -31.6, "principal_values": [-32.2, -32.0, -30.5]}, {"atom": "Si103", "isotope": "Si-29", "isotropic": -29.9, "principal_values": [-30.6, -30.3, -28.7]}, {"atom": "C104", "isotope": "C-13", "isotropic": 20.2, "principal_values": [15.4, 15.4, 29.8]}], "localised_orbitals": [{"eV": -0.09, "spin": "up", "filling": 1.0, "share_on_the_near_atoms": 0.6, "largest_shares": {"H248": 0.25, "C104": 0.06, "C84": 0.05, "C72": 0.04}}, {"eV": 1.91, "spin": "down", "filling": 0.0, "share_on_the_near_atoms": 0.71, "largest_shares": {"H248": 0.35}}], "included_correction_for_periodic_images_eV": 0.0, "near_atoms_angstrom": {"H248": [0.0, 0.0, 0.0], "Si103": [0.88, -0.81, 1.52], "Si83": [-1.76, -0.8, 0.0], "Si71": [0.89, -0.8, -1.54], "C104": [0.88, 1.1, 1.52], "C84": [-1.79, 1.11, 0.02], "C72": [0.89, 1.1, -1.56], "C70": [-0.89, -1.45, -1.55], "C102": [-0.9, -1.44, 1.56], "C90": [1.8, -1.45, -0.01], "Si65": [-0.89, 1.73, -1.53], "Si85": [1.78, 1.73, -0.01], "Si97": [-0.9, 1.73, 1.57], "Si51": [-1.78, -0.8, -3.08], "Si91": [3.56, -0.8, -0.01], "Si115": [-1.79, -0.79, 3.09], "C52": [-1.78, 1.09, -3.06]}}, "change of HSE06's formation energy in a cell of twice the area, eV": 0.0, "higher_forms_without_the_electronic_search": {"HSE06": [{"eV_higher": 0.1, "net_spin_moment_mu_B": 1}, {"eV_higher": 0.24, "net_spin_moment_mu_B": 1, "new_bonds_angstrom": {"Si85–H248": 1.77, "C104–H248": 1.08}, "broken_bonds_angstrom": {"Si85–C104": 2.81}}], "r²SCAN": [{"eV_higher": 0.06, "net_spin_moment_mu_B": 1}, {"eV_higher": 0.15, "net_spin_moment_mu_B": 1, "new_bonds_angstrom": {"Si85–H248": 1.76, "C104–H248": 1.08}, "broken_bonds_angstrom": {"Si85–C104": 2.82}}, {"eV_higher": 0.19, "net_spin_moment_mu_B": 1, "new_bonds_angstrom": {"C82–H248": 1.08, "Si89–H248": 1.74}, "broken_bonds_angstrom": {"C82–Si89": 2.82}}, {"eV_higher": 0.78, "net_spin_moment_mu_B": 1, "new_bonds_angstrom": {"Si89–H248": 1.62, "C90–H248": 1.13}, "broken_bonds_angstrom": {"Si89–C90": 2.75}}]}}, {"charge": "−1", "formation_energy_eV": {"HSE06": 4.23, "HISS": 4.69, "r²SCAN": 3.83}, "in_HSE06": {"net_spin_moment_mu_B": 0, "atoms": [{"atom": "H248", "bonds_angstrom": {"Si103": 1.783, "Si121": 1.8, "Si89": 1.813, "Si101": 1.814}, "bond_angles_degrees": [107.9, 108.7, 109.4, 109.6, 110.5, 110.6], "iao_charge": -0.31}], "new_bonds_angstrom": {"Si89–H248": 1.81, "Si101–H248": 1.81, "Si103–H248": 1.78, "Si121–H248": 1.8}, "largest_move_of_a_host_atom_angstrom": {"within 5 Å": 0.08, "beyond": 0.03}, "localised_orbitals": [{"eV": 0.78, "spin": "both", "filling": 1.0, "share_on_the_near_atoms": 0.69, "largest_shares": {"H248": 0.26, "C82": 0.05, "C122": 0.05, "C90": 0.05}}], "included_correction_for_periodic_images_eV": 0.08, "near_atoms_angstrom": {"Si83": [-1.78, -0.79, 0.01], "Si71": [0.9, -0.79, -1.55], "Si103": [0.89, -0.88, 1.53], "C104": [0.88, 1.06, 1.51], "C84": [-1.78, 1.1, 0.01], "C72": [0.89, 1.1, -1.56], "C70": [-0.88, -1.43, -1.54], "C102": [-0.94, -1.39, 1.54], "C90": [1.8, -1.4, -0.05], "Si85": [1.77, 1.71, 0.0], "Si65": [-0.89, 1.72, -1.52], "Si97": [-0.88, 1.71, 1.56], "H248": [0.9, -2.67, 1.53], "Si51": [-1.77, -0.8, -3.07], "Si91": [3.56, -0.79, -0.02], "Si115": [-1.79, -0.78, 3.08], "C52": [-1.78, 1.09, -3.06], "Si101": [-0.8, -3.29, 1.54], "Si89": [1.75, -3.29, 0.05], "Si121": [1.76, -3.3, 2.97]}}, "change of HSE06's formation energy in a cell of twice the area, eV": 0.0, "higher_forms_without_the_electronic_search": {"r²SCAN": [{"eV_higher": 1.76, "net_spin_moment_mu_B": 0, "new_bonds_angstrom": {"C82–H248": 1.08, "Si89–H248": 1.83}, "broken_bonds_angstrom": {"C82–Si89": 2.91}}]}}], "agreement_of_the_functionals": {"formation_energies_of_one_sign": "3 of 3"}, "run_times": ["r²SCAN relaxation in our DFT code, 23 runs (247 to 248 atoms): 31 to 243 s each on 16 vCPUs (AMD EPYC, Intel Xeon).", "search of the defect's forms with the learned potential PET-MAD, 2 runs (248 atoms): 477 to 766 s each on 16 vCPUs (AMD EPYC).", "r²SCAN single point with a search for lower states in our DFT code, 4 runs (247 to 248 atoms): 78 to 137 s each on 16 vCPUs (AMD EPYC).", "r²SCAN rough single points on the proposed forms in our DFT code, 8 runs (248 atoms): 19 to 87 s each on 16 vCPUs (AMD EPYC).", "relaxations with a learned potential, and not DFT, 6 runs (248 atoms): 4 to 15 s each on one shared H100.", "HSE06 relaxation in our DFT code (247 atoms): 183 s on 16 vCPUs (AMD EPYC).", "HSE06 single point with a search for lower states in our DFT code, 2 runs (247 to 248 atoms): 27 to 29 s each on one H200.", "HSE06 relaxation in our DFT code, 6 runs (248 to 495 atoms): 14 to 35 s each on one H100.", "HSE06 relaxation in our DFT code, 4 runs (248 atoms): 12 to 24 s each on one H200.", "HSE06 single point with a search for lower states in our DFT code, 2 runs (248 atoms): 27 to 30 s each on one H100.", "HISS single point with a search for lower states in our DFT code, 3 runs (248 atoms): 721 to 2,167 s each on 16 vCPUs (AMD EPYC, Intel Xeon).", "HISS single point with a search for lower states in our DFT code (247 atoms): 47 s on one H200.", "TASK single point with a search for lower states in our DFT code, 4 runs (247 to 248 atoms): 69 to 229 s each on 16 vCPUs (AMD EPYC, AMD EPYC 9755, Intel Xeon).", "HSE06 single point with a search for lower states in our DFT code, 3 runs (248 atoms): 1,107 to 1,495 s each on 16 vCPUs (AMD EPYC 9755).", "HSE06 relaxation in our DFT code (494 atoms): 749 s on 32 vCPUs (AMD EPYC)."]}